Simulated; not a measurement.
{"formula": "BaSrIn2", "space_group": "Fm-3m", "property": "Bader charges", "method": {"name": "r²SCAN, with Bader's analysis of the density", "program": "our DFT code", "known_error": "In our tests on over 100 crystals, our DFT code's and VASP's mean charges of an element differed by 0.01 e in the median, and by about 0.3 e at most, in perchlorates, where our DFT code's match a calculation with all the electrons."}, "notes": ["A Bader charge is not an oxidation state: in a salt it's usually smaller, and in an alloy it also counts how the atoms share the space.", "Our own script averages the atoms' charges, and gives any maximum of the density on a bond between two like atoms of a non-metal or metalloid to those atoms.", "Electrons between the atoms, as in an electride, count as an atom's unless the density has a maximum there."], "caution": "The crystal's structure or ground state is in some doubt; see the notes after the results.", "values": {"mean_charges_e": {"Ba": 1.08, "Sr": 1.3, "In": -1.19}, "mean_basin_volumes_Å3": {"Ba": 30.3, "Sr": 22.9, "In": 45.7}}, "structure": {"cell": {"a": 8.331}, "sites": [["Ba", "4a", 0, 0, 0], ["Sr", "4b", 0.5, 0.5, 0.5], ["In", "8c", 0.25, 0.25, 0.25]], "relaxed_in": "r²SCAN", "starting_structure": "a calculated one from the Alexandria database"}, "ground_state": {"method": "r²SCAN", "program": "our DFT code", "energy_above_hull_meV_per_atom": 46, "magnetic_order": "none"}, "notes_on_the_results": {"notes": ["The remaining notes are on the crystal's structure and ground state.", "Another structure of this formula, one from Alexandria in space group P4/mmm, lies 17 meV per atom below the crystal."]}, "run_times": {"this_property": ["Our DFT code, r²SCAN single point with Bader charges (4 atoms, 12×12×12 k-mesh): 13 s on 4 vCPUs (Intel Xeon)."]}}